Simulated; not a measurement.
{"formula": "YCuGa", "space_group": "Pnma", "property": "Bader charges", "method": {"name": "r²SCAN, with Bader's analysis of the density", "program": "our DFT code", "known_error": "In our tests on over 100 crystals, our DFT code's and VASP's mean charges of an element differed by 0.01 e in the median, and by about 0.3 e at most, in perchlorates, where our DFT code's match a calculation with all the electrons."}, "notes": ["A Bader charge is not an oxidation state: in a salt it's usually smaller, and in an alloy it also counts how the atoms share the space.", "Our own script averages the atoms' charges, and gives any maximum of the density on a bond between two like atoms of a non-metal or metalloid to those atoms.", "Electrons between the atoms, as in an electride, count as an atom's unless the density has a maximum there."], "structure": {"cell": {"a": 7.035, "b": 4.332, "c": 7.403}, "sites": [["Y", "4c", 0.0057, 0.25, 0.2144], ["Cu", "4c", 0.2974, 0.25, 0.9173], ["Ga", "4c", 0.2004, 0.25, 0.5862]], "relaxed_in": "r²SCAN", "starting_structure": "a calculated one from the Alexandria database"}, "values": {"mean_charges_e": {"Y": 1.66, "Cu": -0.85, "Ga": -0.81}, "mean_basin_volumes_Å3": {"Y": 15.8, "Cu": 19.1, "Ga": 21.5}}, "ground_state": {"method": "r²SCAN", "program": "our DFT code", "energy_above_hull_meV_per_atom": 0, "magnetic_order": "none"}, "run_times": {"this_property": ["Our DFT code, r²SCAN single point with Bader charges (12 atoms, 400 k-points): 17 s on 16 vCPUs (AMD EPYC)."]}}